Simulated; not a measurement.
{"material": "amorphous Zn₅₃Ga₃₈Hf₉ oxide", "nominal_atomic_percent": {"Ga": 16.67, "Hf": 3.95, "O": 56.14, "Zn": 23.25}, "how_its_cells_were_made": "The learned potential PET-MAD-S 1.6 cooled 6 melts of about 99 atoms (starting temperature 2900 to 3200 K) at 64 to 71 K/ps, with its pressure corrected to DFT's, to 45% of their starting temperature, and then to 300 K in a few ps. VASP, in r²SCAN+rVV10 without spin, then relaxed each glass's atoms and volume at 0 K. Springs kept the hot anions from pairing. So fast a quench leaves more disorder than a real glass has, and the composition may really crystallise or unmix.", "cell": "Number 2 of 6. One cell's values scatter about the glass's.", "atoms_in_the_cell": {"Ga": 16, "Hf": 4, "O": 55, "Zn": 23}, "structure": {"method": "A learned potential's quench, last relaxed in r²SCAN+rVV10 by our DFT code.", "cubic_cell_side_angstrom": 10.479, "positions_angstrom": {"Ga": [[8.0, 2.07, 5.72], [1.72, 3.34, 6.77], [8.42, 5.71, 8.7], [6.92, 5.86, 5.9], [7.98, 4.29, 3.38], [6.38, 3.42, 8.03], [4.93, 5.41, 2.99], [9.82, 6.02, 1.23], [3.7, 5.91, 8.12], [4.14, 1.0, 7.33], [1.82, 9.59, 0.96], [0.98, 2.48, 0.9], [7.48, 7.25, 3.0], [4.73, 10.36, 2.06], [5.1, 0.77, 4.69], [7.11, 8.29, 8.2]], "Hf": [[0.01, 1.63, 3.96], [4.98, 8.17, 5.32], [2.98, 5.58, 0.65], [10.22, 9.59, 6.58]], "O": [[9.91, 5.97, 9.8], [1.53, 10.14, 5.85], [6.89, 1.01, 4.7], [4.89, 10.08, 6.25], [3.38, 4.26, 3.67], [4.84, 4.6, 8.73], [1.4, 8.81, 2.58], [6.24, 4.17, 6.33], [1.15, 5.81, 1.61], [6.18, 3.99, 3.34], [4.35, 9.7, 3.8], [3.2, 10.15, 8.37], [4.16, 2.07, 5.63], [6.69, 8.48, 4.09], [4.58, 1.55, 2.81], [7.18, 6.87, 9.39], [0.05, 0.45, 8.14], [1.55, 0.84, 0.39], [8.87, 3.06, 4.4], [1.29, 2.88, 5.07], [5.23, 6.15, 4.78], [7.45, 4.23, 9.36], [0.18, 3.66, 7.66], [8.03, 5.94, 4.3], [4.69, 4.5, 1.03], [2.13, 5.85, 9.21], [7.81, 2.23, 7.51], [6.24, 6.47, 1.92], [6.02, 9.53, 8.93], [4.27, 6.95, 10.12], [0.75, 6.05, 4.46], [8.59, 5.79, 6.89], [1.75, 0.9, 3.28], [3.66, 9.45, 0.83], [10.09, 2.94, 10.21], [9.05, 7.51, 2.04], [0.39, 3.05, 2.52], [3.64, 6.68, 2.27], [9.49, 8.57, 4.91], [5.28, 1.93, 8.61], [3.95, 7.55, 7.36], [6.28, 9.6, 1.5], [0.85, 7.74, 7.1], [8.65, 4.66, 1.71], [6.49, 7.54, 6.62], [8.49, 0.5, 10.13], [2.88, 4.89, 6.64], [6.84, 2.0, 0.84], [8.86, 8.8, 7.94], [2.69, 2.23, 7.93], [2.96, 7.84, 4.93], [2.32, 3.59, 0.15], [9.42, 0.77, 5.59], [9.23, 0.23, 2.89], [0.74, 8.72, 10.22]], "Zn": [[5.54, 2.92, 1.85], [0.7, 4.4, 9.33], [1.32, 4.43, 3.61], [1.96, 6.48, 5.95], [6.66, 0.74, 9.57], [8.28, 3.18, 0.41], [2.99, 2.31, 3.82], [4.45, 4.16, 5.44], [4.29, 8.76, 9.22], [10.03, 8.89, 2.98], [3.77, 3.07, 9.41], [9.64, 6.63, 5.45], [9.68, 9.69, 9.57], [5.14, 7.93, 1.2], [0.76, 7.28, 8.97], [7.85, 0.34, 1.48], [9.56, 2.12, 8.43], [2.01, 7.06, 3.23], [1.73, 0.78, 8.93], [5.98, 5.58, 10.31], [7.97, 9.9, 4.4], [2.58, 8.92, 6.94], [2.36, 9.73, 4.14]]}}, "density": {"method": "The volume that VASP's r²SCAN+rVV10 gave after the learned potential's quench.", "known_error": "It was 4% from the measured density (root mean square) in 45 oxide glasses and dense films.", "g_per_cm3": 6.08}, "thermal_conductivity": {"method": "Calculated by the harmonic theory of Allen and Feldman, in r²SCAN+rVV10 without spin, by our plane-wave PAW DFT code. That relaxed the cell's atoms again at its volume, to 0.003 eV/Å, and found its force constants by perturbation theory, at 500 eV and Γ. They were interpolated to 4×4×4 wavevectors, with the long-ranged forces of the Born charges. A mode's diffusivity sums its couplings to the others by the heat flux, and we gave that sum's delta function a Gaussian's standard deviation of 1 meV, which is four spacings of the lower half of the modes. The modes have Bose–Einstein statistics, and the structure is frozen at every temperature. Anharmonicity, the long free paths of sound waves, any electrons' heat and a film's interfaces are left out.", "known_error": "It usually reads low, and it failed its check on films. For about 55 bulk oxide glasses at room temperature, it gave a median 0.8 of the measured value, and 0.65 to 1.1 for eight in ten. About a quarter of those were measured as diffusivities, which we multiplied by our own heat capacities. For 19 oxide and nitride films the median was 0.8 too, but that range was 0.5 to 1.6, and it predicted the changes between one laboratory's films no better than assuming none. In–Zn and In–Ga–Zn oxides read 0.45 to 0.75, and no oxide of Hf or Zr could be checked. Other temperatures are nearly unchecked, and the cold values can be much lower still, as Si₃N₄'s was at 100 K.", "at_300_k_w_per_m_k": 0.812, "along_x_y_and_z_at_300_k_w_per_m_k": [0.864, 0.801, 0.772], "by_temperature_w_per_m_k": {"100 K": 0.459, "150 K": 0.603, "200 K": 0.699, "250 K": 0.766, "300 K": 0.812, "400 K": 0.869, "500 K": 0.9, "600 K": 0.918}}, "dielectric_response": {"method": "Perturbation theory in r²SCAN+rVV10 by our DFT code, on a shifted 2×2×2 mesh, with the ions' part from the harmonic modes at Γ. One soft mode can dominate that part in a cell.", "known_error": "These weren't themselves checked against measurements. In 356 oxide cells both constants were a median 2% above those of a method in VASP, whose static constant erred by about 25% against measured oxides. That one was 1.6 to 1.8 times too high for five of nine films with much La or Zr, and only 0.4 to 0.6 of the four highest measured constants, those of Nb₂O₅, SrTa₂O₆, LaLuO₃ and a bismuth borate.", "electronic_dielectric_constant": 3.95, "static_dielectric_constant": 13.7, "mean_born_charges_e": {"Ga": 2.95, "Hf": 4.89, "O": -2.11, "Zn": 2.15}}, "run_times": ["r²SCAN+rVV10 relaxation, perturbation theory with a field and Allen–Feldman sums in our DFT code (98 atoms): 549 s on 16 vCPUs (AMD EPYC)."]}